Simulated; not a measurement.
{"material": "amorphous Al₀.₆Ca₀.₄O₁.₃ on Ge", "family": "amorphous insulators on silicon, germanium and other cubic channels", "design": {"channel": "Ge", "host": "Al", "guest": "Ca", "share": 0.4, "nitrogen": 0}, "what": "one periodic stack of amorphous Al₀.₆Ca₀.₄O₁.₃ and Ge(001), with two interfaces", "formula": "Al38Ca25Ge88O98", "method": "A stack is periodic, with two abrupt interfaces on Ge(001), and has no native oxide, interlayer, hydrogen or fixed charge. The insulator has just enough extra anions to take the electrons of the faces' cut bonds. The insulator was melted and quenched between the faces by the learned potential PET-MAD, with every mass set to 25 u, under restraints that keep the channel whole, its back bonds free of anions, the anions apart and the film unpolarised. Then r²SCAN relaxed it for up to about eight steps at one k-point, with the channel's inner planes held, and lined up the two sides by the potentials at their atoms. The insulator's edges are medians over 6 cells of the glass alone, which PET-MAD quenched and r²SCAN relaxed. They are from PBE0 with 1/ε∞ of exact exchange, in one snapshot of PET-MAD's zero-point and 300 K vibrations. The channel's edges are HSE06's at r²SCAN's lattice, with the valence edge raised as spin–orbit coupling raises r²SCAN's. The code is our DFT code, but for the channel's lattice and spin–orbit shift and the glass's ε∞, which are VASP's.", "check_against_measurements": {"summary": "This method failed its check, against internal photoemission from one group on 12 channels and photoemission from seven groups on silicon. Between channels, a change in the insulator's conduction edge over the channel's valence edge was 0.68 eV off (root mean square), where 0.5 was allowed and predicting no change gives 0.70. A change of insulator was 0.69 eV off for electrons, against 0.64, and 0.87 for holes, against 0.92. Without silica, both were about twice as far off as predicting no change. Against internal photoemission, the conduction edges of insulators other than silica lay 0.5 eV too low on silicon, on average, and 0.5 eV too high on germanium. Barriers for holes were 0.7 eV too high on average, and Al₂O₃'s and HfO₂'s on silicon 0.9 to 2.3 eV too high. Nine of the alloy channels weren't compared, SiGe among them. The channel's gap, which the barrier for electrons subtracts, is unchecked, as are the density, the permittivity and the bonds.", "properties": {}}, "caveats": ["The potential feels no long-range field, and it sets where the ions near the interface end up, and so the interface's dipole. Melting eight pairs again in r²SCAN moved their mean barriers by up to 0.7 eV, and the standard errors leave that out.", "A stack has a gap if r²SCAN gives it over 0.3 eV at its one k-point. The others are averaged in, and the mean is unsound if they are the majority.", "By our own rule, a cell is partly crystallised if its cations' strongest Bragg peak is over half a perfect crystal's. Glassy ones have 0.15 to 0.4 of it, and some lie between.", "The hybrid's gaps of these glasses can miss those of real films by about 2 eV either way. Silica's is 9.9 eV against a measured 8.9 (Afanas'ev and Stesmans, 2000)."], "against_photoemission": "This very pair wasn't compared. In the check's Al₂O₃ on Ge, the insulator's conduction edge over the channel's valence edge is 0.58 eV above one group's measured value, and the barrier for holes is 0.48 eV above what follows from that group's gap of the insulator. This design may miss by another amount.", "this_stack": {"electron_barrier_ev": 3.04, "hole_barrier_ev": 2.859, "r2scan_gap_at_one_k_point_ev": 0.606}, "mean_of_all_stacks": {"electron_barrier_ev": 3.037, "hole_barrier_ev": 2.862, "percent_with_a_gap": 80.0}, "partly_crystallised": false, "strongest_bragg_peak_of_the_cations": 0.14, "mean_atom_of_the_channel_faces": {"bonds_to_insulator_anions": 1.938, "bonds_to_insulator_cations": 0.0, "bonds_along_the_face": 0.125, "share_with_under_four_bonds": 0.0}, "largest_force_left_ev_angstrom": 0.293, "quench_ps": 14.1, "structure_from_learned_potential": {"lattice_angstrom": [[11.361, 0.0, 0.0], [0.0, 11.361, 0.0], [0.0, 0.0, 33.815]], "sites_fractional": [["Ge", 0.9735, 0.9795, 0.4267], ["Ge", 0.2816, 0.2389, 0.4161], ["Ge", 0.0443, 0.5247, 0.4247], ["Ge", 0.2211, 0.7588, 0.4178], ["Ge", 0.5365, 0.0324, 0.4159], ["Ge", 0.7094, 0.2622, 0.4346], ["Ge", 0.4557, 0.4932, 0.4244], ["Ge", 0.7762, 0.7574, 0.4176], ["Ge", 0.1338, 0.3692, 0.3821], ["Ge", 0.3942, 0.1249, 0.3705], ["Ge", 0.1095, 0.8911, 0.3763], ["Ge", 0.3639, 0.6365, 0.3792], ["Ge", 0.6155, 0.3905, 0.3836], ["Ge", 0.8647, 0.1366, 0.3886], ["Ge", 0.6375, 0.8771, 0.3786], ["Ge", 0.8896, 0.617, 0.3792], ["Ge", 0.9967, 0.2493, 0.341], ["Ge", 0.2518, 0.0005, 0.3356], ["Ge", 0.0007, 0.7506, 0.3356], ["Ge", 0.2494, 0.5, 0.3372], ["Ge", 0.5115, 0.2623, 0.3346], ["Ge", 0.7569, 0.0084, 0.338], ["Ge", 0.5021, 0.7527, 0.3382], ["Ge", 0.7517, 0.4998, 0.3388], ["Ge", 0.125, 0.125, 0.294], ["Ge", 0.375, 0.375, 0.294], ["Ge", 0.125, 0.625, 0.294], ["Ge", 0.375, 0.875, 0.294], ["Ge", 0.625, 0.125, 0.294], ["Ge", 0.875, 0.375, 0.294], ["Ge", 0.625, 0.625, 0.294], ["Ge", 0.875, 0.875, 0.294], ["Ge", 0.0, 0.0, 0.252], ["Ge", 0.25, 0.25, 0.252], ["Ge", 0.0, 0.5, 0.252], ["Ge", 0.25, 0.75, 0.252], ["Ge", 0.5, 0.0, 0.252], ["Ge", 0.75, 0.25, 0.252], ["Ge", 0.5, 0.5, 0.252], ["Ge", 0.75, 0.75, 0.252], ["Ge", 0.125, 0.375, 0.21], ["Ge", 0.375, 0.125, 0.21], ["Ge", 0.125, 0.875, 0.21], ["Ge", 0.375, 0.625, 0.21], ["Ge", 0.625, 0.375, 0.21], ["Ge", 0.875, 0.125, 0.21], ["Ge", 0.625, 0.875, 0.21], ["Ge", 0.875, 0.625, 0.21], ["Ge", 0.0, 0.25, 0.168], ["Ge", 0.25, 0.0, 0.168], ["Ge", 0.0, 0.75, 0.168], ["Ge", 0.25, 0.5, 0.168], ["Ge", 0.5, 0.25, 0.168], ["Ge", 0.75, 0.0, 0.168], ["Ge", 0.5, 0.75, 0.168], ["Ge", 0.75, 0.5, 0.168], ["Ge", 0.125, 0.125, 0.126], ["Ge", 0.375, 0.375, 0.126], ["Ge", 0.125, 0.625, 0.126], ["Ge", 0.375, 0.875, 0.126], ["Ge", 0.625, 0.125, 0.126], ["Ge", 0.875, 0.375, 0.126], ["Ge", 0.625, 0.625, 0.126], ["Ge", 0.875, 0.875, 0.126], ["Ge", 0.9964, 0.0027, 0.0866], ["Ge", 0.2562, 0.2523, 0.0826], ["Ge", 0.9997, 0.4998, 0.0803], ["Ge", 0.2535, 0.7484, 0.0837], ["Ge", 0.502, 0.0014, 0.0822], ["Ge", 0.7447, 0.2562, 0.082], ["Ge", 0.4898, 0.5087, 0.0855], ["Ge", 0.7562, 0.7448, 0.0837], ["Ge", 0.1297, 0.3732, 0.0391], ["Ge", 0.3877, 0.1355, 0.0377], ["Ge", 0.1256, 0.8805, 0.0469], ["Ge", 0.3586, 0.6122, 0.039], ["Ge", 0.6088, 0.3871, 0.0426], ["Ge", 0.8833, 0.1339, 0.044], ["Ge", 0.6322, 0.8719, 0.0441], ["Ge", 0.8762, 0.6258, 0.0362], ["Ge", 0.0486, 0.2024, 0.0008], ["Ge", 0.215, 0.0427, 0.0091], ["Ge", 0.9941, 0.7792, 0.9992], ["Ge", 0.2354, 0.4696, 0.9828], ["Ge", 0.4779, 0.2929, 0.9901], ["Ge", 0.7751, 0.9883, 0.0057], ["Ge", 0.5113, 0.734, 0.0055], ["Ge", 0.7192, 0.5162, 0.9985], ["Ca", 0.8823, 0.8657, 0.6351], ["O", 0.9172, 0.8221, 0.8456], ["O", 0.6946, 0.345, 0.4805], ["Al", 0.6544, 0.6445, 0.663], ["Al", 0.2933, 0.5057, 0.6509], ["Al", 0.9453, 0.1451, 0.7924], ["O", 0.4912, 0.9923, 0.6801], ["Al", 0.7647, 0.8175, 0.8562], ["O", 0.6185, 0.1368, 0.4461], ["O", 0.6005, 0.5817, 0.6162], ["O", 0.0769, 0.6531, 0.7026], ["Al", 0.9478, 0.3373, 0.7407], ["O", 0.4274, 0.9998, 0.9024], ["Al", 0.3081, 0.0841, 0.5604], ["O", 0.3582, 0.2353, 0.5538], ["O", 0.9953, 0.4746, 0.4718], ["O", 0.1152, 0.4429, 0.9517], ["O", 0.5355, 0.4164, 0.5519], ["Al", 0.1442, 0.7804, 0.7229], ["Ca", 0.4048, 0.0982, 0.7693], ["O", 0.4415, 0.0558, 0.5876], ["O", 0.7322, 0.8998, 0.4995], ["O", 0.0959, 0.2532, 0.6298], ["Al", 0.0744, 0.4948, 0.9051], ["Al", 0.9711, 0.9724, 0.8478], ["O", 0.5272, 0.2072, 0.6315], ["O", 0.7025, 0.9088, 0.893], ["Al", 0.7028, 0.997, 0.7894], ["O", 0.0598, 0.778, 0.9538], ["O", 0.4581, 0.5488, 0.4724], ["Ca", 0.1198, 0.1628, 0.6987], ["Ca", 0.9268, 0.2482, 0.8887], ["O", 0.1371, 0.4888, 0.639], ["Al", 0.7185, 0.5311, 0.7458], ["O", 0.216, 0.0714, 0.7439], ["O", 0.8185, 0.4146, 0.7478], ["O", 0.0984, 0.5708, 0.8111], ["O", 0.4162, 0.2961, 0.7674], ["Ca", 0.3807, 0.3843, 0.5051], ["O", 0.5957, 0.0961, 0.8015], ["O", 0.1568, 0.0938, 0.5696], ["O", 0.0342, 0.3647, 0.6987], ["Al", 0.6575, 0.7625, 0.499], ["Al", 0.6595, 0.3345, 0.5325], ["O", 0.0346, 0.3546, 0.5481], ["O", 0.8924, 0.8459, 0.4364], ["O", 0.7296, 0.9234, 0.5808], ["O", 0.6233, 0.6378, 0.9799], ["Ca", 0.7221, 0.1021, 0.6119], ["Al", 0.4842, 0.5206, 0.5889], ["Al", 0.6897, 0.3308, 0.9226], ["Ca", 0.3518, 0.6928, 0.5078], ["O", 0.4117, 0.6583, 0.5751], ["O", 0.6183, 0.1939, 0.5505], ["Ca", 0.9417, 0.694, 0.7899], ["Al", 0.0723, 0.478, 0.5195], ["O", 0.5269, 0.3343, 0.8509], ["O", 0.3122, 0.9925, 0.5197], ["Ca", 0.4942, 0.417, 0.7251], ["O", 0.2019, 0.5799, 0.8883], ["O", 0.6456, 0.5381, 0.6996], ["O", 0.3108, 0.5894, 0.9617], ["O", 0.1879, 0.7464, 0.5543], ["O", 0.7447, 0.9823, 0.6625], ["O", 0.9566, 0.8431, 0.5528], ["Al", 0.6299, 0.9229, 0.689], ["Ca", 0.0433, 0.9879, 0.9373], ["O", 0.6629, 0.9191, 0.7417], ["Al", 0.8072, 0.8563, 0.5427], ["O", 0.8444, 0.0335, 0.807], ["O", 0.9055, 0.4085, 0.62], ["O", 0.0634, 0.0515, 0.8111], ["O", 0.3259, 0.479, 0.6988], ["Ca", 0.8183, 0.5385, 0.4986], ["O", 0.2644, 0.1323, 0.4534], ["O", 0.2937, 0.9135, 0.7978], ["Ca", 0.5686, 0.0039, 0.5171], ["O", 0.6071, 0.4843, 0.779], ["O", 0.2658, 0.6614, 0.6411], ["Al", 0.9997, 0.424, 0.8204], ["Al", 0.3493, 0.7712, 0.7847], ["O", 0.5011, 0.7443, 0.7768], ["Al", 0.9079, 0.3256, 0.5754], ["O", 0.0989, 0.9409, 0.8775], ["Al", 0.0283, 0.3796, 0.6487], ["O", 0.2631, 0.8419, 0.4605], ["Ca", 0.5066, 0.5806, 0.8263], ["O", 0.2246, 0.4811, 0.5242], ["O", 0.3716, 0.4419, 0.6127], ["Al", 0.107, 0.6418, 0.6521], ["O", 0.0561, 0.3816, 0.7745], ["O", 0.9098, 0.27, 0.8218], ["O", 0.3253, 0.4358, 0.835], ["O", 0.6904, 0.8535, 0.8126], ["O", 0.7119, 0.6787, 0.4586], ["Ca", 0.0771, 0.7507, 0.8883], ["O", 0.0084, 0.1871, 0.9517], ["O", 0.9819, 0.5911, 0.5407], ["Al", 0.4015, 0.3083, 0.8183], ["Ca", 0.2105, 0.3463, 0.5813], ["O", 0.2821, 0.7296, 0.7399], ["O", 0.3249, 0.6714, 0.8228], ["O", 0.4645, 0.9752, 0.4574], ["O", 0.0215, 0.7052, 0.6161], ["Ca", 0.8141, 0.5703, 0.5961], ["O", 0.0563, 0.3892, 0.8689], ["O", 0.3407, 0.3522, 0.972], ["O", 0.2996, 0.8777, 0.6138], ["Al", 0.4328, 0.083, 0.643], ["Ca", 0.5958, 0.7389, 0.9172], ["Al", 0.3223, 0.6536, 0.9139], ["O", 0.2459, 0.9871, 0.9613], ["Ca", 0.5359, 0.1277, 0.865], ["O", 0.8719, 0.5179, 0.8249], ["Al", 0.1569, 0.9717, 0.7766], ["O", 0.1833, 0.8669, 0.6831], ["O", 0.9508, 0.1818, 0.7427], ["O", 0.7432, 0.7025, 0.5402], ["O", 0.7874, 0.3981, 0.5514], ["O", 0.1418, 0.6401, 0.4416], ["O", 0.7833, 0.6997, 0.6423], ["O", 0.757, 0.6777, 0.7586], ["O", 0.3732, 0.3548, 0.4377], ["O", 0.0393, 0.0118, 0.4703], ["O", 0.7562, 0.4111, 0.9633], ["O", 0.7264, 0.6729, 0.8715], ["Al", 0.0446, 0.1288, 0.6039], ["Ca", 0.2763, 0.0019, 0.8583], ["Al", 0.6466, 0.7814, 0.7681], ["Al", 0.3151, 0.9913, 0.4685], ["O", 0.0713, 0.8463, 0.7623], ["Al", 0.4921, 0.2143, 0.5809], ["O", 0.5228, 0.7976, 0.519], ["Ca", 0.3791, 0.8038, 0.6844], ["O", 0.2807, 0.0902, 0.6519], ["Ca", 0.7158, 0.3511, 0.8158], ["Al", 0.2889, 0.737, 0.5944], ["O", 0.5439, 0.3065, 0.9424], ["Ca", 0.5887, 0.7751, 0.5878], ["Al", 0.8265, 0.551, 0.8735], ["Ca", 0.1713, 0.5023, 0.7404], ["O", 0.7192, 0.1901, 0.9013], ["O", 0.902, 0.0442, 0.8904], ["Ca", 0.1097, 0.9434, 0.525], ["O", 0.4585, 0.6042, 0.8956], ["O", 0.2871, 0.7994, 0.9091], ["O", 0.5766, 0.7766, 0.6744], ["Ca", 0.4112, 0.4069, 0.8997], ["O", 0.9022, 0.1734, 0.5876], ["O", 0.3592, 0.1662, 0.8343], ["O", 0.049, 0.0056, 0.6352], ["O", 0.7223, 0.0465, 0.9625], ["Al", 0.1982, 0.9602, 0.6428], ["Al", 0.7601, 0.0418, 0.912], ["O", 0.9524, 0.5876, 0.9018], ["Al", 0.3611, 0.9083, 0.9361], ["O", 0.4653, 0.8203, 0.9645], ["Al", 0.0389, 0.7151, 0.5646], ["Al", 0.2316, 0.5573, 0.8357], ["O", 0.8954, 0.901, 0.9873], ["O", 0.7535, 0.4174, 0.8852]]}, "structure_after_r2scan": {"lattice_angstrom": [[11.361, 0.0, 0.0], [0.0, 11.361, 0.0], [0.0, 0.0, 33.815]], "sites_fractional": [["Ge", 0.9961, 0.9737, 0.4231], ["Ge", 0.2747, 0.2407, 0.4148], ["Ge", 0.0353, 0.516, 0.4222], ["Ge", 0.22, 0.7459, 0.416], ["Ge", 0.5148, 0.0257, 0.414], ["Ge", 0.6997, 0.248, 0.4322], ["Ge", 0.4562, 0.4888, 0.4216], ["Ge", 0.7838, 0.7665, 0.4192], ["Ge", 0.1289, 0.367, 0.3802], ["Ge", 0.3844, 0.1248, 0.3689], ["Ge", 0.1145, 0.8783, 0.3729], ["Ge", 0.3656, 0.6323, 0.3777], ["Ge", 0.615, 0.3856, 0.3828], ["Ge", 0.8695, 0.1328, 0.3909], ["Ge", 0.6347, 0.8769, 0.3804], ["Ge", 0.8853, 0.6198, 0.3794], ["Ge", 0.9939, 0.2465, 0.3397], ["Ge", 0.2493, 0.9977, 0.3336], ["Ge", 0.9968, 0.7458, 0.3338], ["Ge", 0.2479, 0.4979, 0.3362], ["Ge", 0.5084, 0.2598, 0.3339], ["Ge", 0.7564, 0.0075, 0.3391], ["Ge", 0.5032, 0.7522, 0.3376], ["Ge", 0.7504, 0.499, 0.3381], ["Ge", 0.125, 0.125, 0.294], ["Ge", 0.375, 0.375, 0.294], ["Ge", 0.125, 0.625, 0.294], ["Ge", 0.375, 0.875, 0.294], ["Ge", 0.625, 0.125, 0.294], ["Ge", 0.875, 0.375, 0.294], ["Ge", 0.625, 0.625, 0.294], ["Ge", 0.875, 0.875, 0.294], ["Ge", 0.0, 0.0, 0.252], ["Ge", 0.25, 0.25, 0.252], ["Ge", 0.0, 0.5, 0.252], ["Ge", 0.25, 0.75, 0.252], ["Ge", 0.5, 0.0, 0.252], ["Ge", 0.75, 0.25, 0.252], ["Ge", 0.5, 0.5, 0.252], ["Ge", 0.75, 0.75, 0.252], ["Ge", 0.125, 0.375, 0.21], ["Ge", 0.375, 0.125, 0.21], ["Ge", 0.125, 0.875, 0.21], ["Ge", 0.375, 0.625, 0.21], ["Ge", 0.625, 0.375, 0.21], ["Ge", 0.875, 0.125, 0.21], ["Ge", 0.625, 0.875, 0.21], ["Ge", 0.875, 0.625, 0.21], ["Ge", 0.0, 0.25, 0.168], ["Ge", 0.25, 0.0, 0.168], ["Ge", 0.0, 0.75, 0.168], ["Ge", 0.25, 0.5, 0.168], ["Ge", 0.5, 0.25, 0.168], ["Ge", 0.75, 0.0, 0.168], ["Ge", 0.5, 0.75, 0.168], ["Ge", 0.75, 0.5, 0.168], ["Ge", 0.125, 0.125, 0.126], ["Ge", 0.375, 0.375, 0.126], ["Ge", 0.125, 0.625, 0.126], ["Ge", 0.375, 0.875, 0.126], ["Ge", 0.625, 0.125, 0.126], ["Ge", 0.875, 0.375, 0.126], ["Ge", 0.625, 0.625, 0.126], ["Ge", 0.875, 0.875, 0.126], ["Ge", 0.9944, 0.003, 0.0863], ["Ge", 0.2595, 0.2456, 0.0845], ["Ge", 0.9978, 0.4995, 0.0817], ["Ge", 0.2463, 0.7509, 0.0821], ["Ge", 0.5037, 1.0, 0.0827], ["Ge", 0.7449, 0.2557, 0.0818], ["Ge", 0.4853, 0.5049, 0.0815], ["Ge", 0.7604, 0.7406, 0.0841], ["Ge", 0.1203, 0.3572, 0.0448], ["Ge", 0.385, 0.129, 0.038], ["Ge", 0.1177, 0.8792, 0.0449], ["Ge", 0.3704, 0.6395, 0.0326], ["Ge", 0.6093, 0.3839, 0.0401], ["Ge", 0.8806, 0.1321, 0.0425], ["Ge", 0.6432, 0.8763, 0.0458], ["Ge", 0.8757, 0.6198, 0.0349], ["Ge", 0.0485, 0.1916, 0.0004], ["Ge", 0.2141, 0.038, 0.0091], ["Ge", 0.9888, 0.7736, 0.9979], ["Ge", 0.2184, 0.4429, 0.9896], ["Ge", 0.473, 0.2859, 0.991], ["Ge", 0.7778, 0.987, 0.0035], ["Ge", 0.5352, 0.7473, 0.0032], ["Ge", 0.7194, 0.5129, 0.9958], ["Ca", 0.8625, 0.8394, 0.6384], ["O", 0.896, 0.8149, 0.8442], ["O", 0.6897, 0.3262, 0.4782], ["Al", 0.6381, 0.6178, 0.6596], ["Al", 0.2839, 0.4972, 0.643], ["Al", 0.9087, 0.1373, 0.7915], ["O", 0.4661, 0.9583, 0.6793], ["Al", 0.7425, 0.8146, 0.8536], ["O", 0.6026, 0.1284, 0.4422], ["O", 0.5869, 0.5624, 0.6118], ["O", 0.0616, 0.6359, 0.6957], ["Al", 0.9366, 0.342, 0.7416], ["O", 0.418, 0.9872, 0.8983], ["Al", 0.2878, 0.0378, 0.5661], ["O", 0.342, 0.196, 0.557], ["O", 0.9831, 0.4584, 0.4678], ["O", 0.1023, 0.4375, 0.9566], ["O", 0.5217, 0.4088, 0.5439], ["Al", 0.1239, 0.7587, 0.7194], ["Ca", 0.354, 0.0904, 0.7658], ["O", 0.4401, 0.0151, 0.5866], ["O", 0.7127, 0.8891, 0.5012], ["O", 0.078, 0.2337, 0.6299], ["Al", 0.0556, 0.4819, 0.9098], ["Al", 0.9679, 0.9515, 0.8516], ["O", 0.5143, 0.1754, 0.6308], ["O", 0.6837, 0.9131, 0.8884], ["Al", 0.6557, 0.9822, 0.7831], ["O", 0.0544, 0.7644, 0.9522], ["O", 0.459, 0.5389, 0.4697], ["Ca", 0.0775, 0.1415, 0.6967], ["Ca", 0.9272, 0.2288, 0.8891], ["O", 0.1273, 0.4717, 0.6355], ["Al", 0.694, 0.5137, 0.7441], ["O", 0.1726, 0.0512, 0.7421], ["O", 0.7985, 0.4031, 0.7471], ["O", 0.0732, 0.5789, 0.8282], ["O", 0.3635, 0.2958, 0.765], ["Ca", 0.364, 0.3428, 0.5011], ["O", 0.5273, 0.0515, 0.7953], ["O", 0.133, 0.0718, 0.5688], ["O", 0.0242, 0.3571, 0.6983], ["Al", 0.6451, 0.7483, 0.4974], ["Al", 0.6431, 0.3175, 0.5303], ["O", 0.0163, 0.3263, 0.545], ["O", 0.8998, 0.8563, 0.4394], ["O", 0.734, 0.8921, 0.5846], ["O", 0.6282, 0.6395, 0.9765], ["Ca", 0.7089, 0.0755, 0.6108], ["Al", 0.4711, 0.5067, 0.5821], ["Al", 0.6787, 0.3229, 0.9224], ["Ca", 0.3433, 0.6741, 0.5026], ["O", 0.3997, 0.6499, 0.5713], ["O", 0.5989, 0.1769, 0.5479], ["Ca", 0.9213, 0.6687, 0.7895], ["Al", 0.058, 0.4477, 0.5162], ["O", 0.5031, 0.3154, 0.8449], ["O", 0.2945, 0.977, 0.5182], ["Ca", 0.4736, 0.3951, 0.7225], ["O", 0.1897, 0.5672, 0.8981], ["O", 0.6199, 0.519, 0.6982], ["O", 0.2928, 0.5885, 0.984], ["O", 0.1728, 0.7181, 0.547], ["O", 0.7232, 0.96, 0.6624], ["O", 0.9452, 0.8156, 0.5432], ["Al", 0.6067, 0.8958, 0.6863], ["Ca", 0.0473, 0.9729, 0.9377], ["O", 0.6351, 0.8912, 0.7382], ["Al", 0.7944, 0.8362, 0.5417], ["O", 0.7768, 0.0632, 0.7968], ["O", 0.8961, 0.3919, 0.618], ["O", 0.0162, 0.0253, 0.8084], ["O", 0.3267, 0.4874, 0.6912], ["Ca", 0.8046, 0.5196, 0.4971], ["O", 0.2676, 0.1576, 0.4584], ["O", 0.2552, 0.8904, 0.7948], ["Ca", 0.5276, 0.9817, 0.5127], ["O", 0.5836, 0.4627, 0.777], ["O", 0.2494, 0.6527, 0.6336], ["Al", 0.9842, 0.4207, 0.8247], ["Al", 0.3216, 0.7496, 0.7856], ["O", 0.4718, 0.7244, 0.7719], ["Al", 0.8919, 0.3048, 0.5743], ["O", 0.0962, 0.9155, 0.877], ["Al", 0.0174, 0.3653, 0.6475], ["O", 0.2625, 0.8223, 0.4587], ["Ca", 0.4831, 0.5471, 0.8248], ["O", 0.2104, 0.443, 0.5195], ["O", 0.357, 0.4282, 0.6052], ["Al", 0.0928, 0.6255, 0.6457], ["O", 0.0314, 0.4164, 0.7748], ["O", 0.904, 0.265, 0.8227], ["O", 0.3028, 0.4256, 0.8383], ["O", 0.6671, 0.8412, 0.8096], ["O", 0.7164, 0.6771, 0.4569], ["Ca", 0.0503, 0.7249, 0.8858], ["O", 0.0156, 0.1759, 0.9504], ["O", 0.9677, 0.5618, 0.5376], ["Al", 0.368, 0.2963, 0.8167], ["Ca", 0.1956, 0.3142, 0.578], ["O", 0.2469, 0.6928, 0.7435], ["O", 0.313, 0.6604, 0.8276], ["O", 0.4275, 0.979, 0.4532], ["O", 0.0049, 0.6881, 0.6101], ["Ca", 0.8024, 0.5515, 0.5941], ["O", 0.0445, 0.3782, 0.8726], ["O", 0.338, 0.3537, 0.9712], ["O", 0.2545, 0.8785, 0.5994], ["Al", 0.421, 0.0529, 0.6424], ["Ca", 0.5637, 0.7288, 0.9124], ["Al", 0.3067, 0.6338, 0.9264], ["O", 0.2474, 0.986, 0.9607], ["Ca", 0.5187, 0.1109, 0.8578], ["O", 0.8499, 0.5052, 0.8282], ["Al", 0.1174, 0.9489, 0.7742], ["O", 0.1879, 0.8404, 0.6812], ["O", 0.941, 0.1873, 0.7444], ["O", 0.7272, 0.6844, 0.5383], ["O", 0.7711, 0.3773, 0.5505], ["O", 0.1367, 0.627, 0.4381], ["O", 0.7744, 0.6675, 0.6444], ["O", 0.7328, 0.6575, 0.759], ["O", 0.3691, 0.357, 0.4323], ["O", 0.1014, 0.992, 0.4612], ["O", 0.7523, 0.4034, 0.9612], ["O", 0.7074, 0.6717, 0.8713], ["Al", 0.0265, 0.1077, 0.6045], ["Ca", 0.2705, 0.9786, 0.8553], ["Al", 0.6213, 0.7602, 0.7672], ["Al", 0.2726, 0.9934, 0.4668], ["O", 0.039, 0.8245, 0.7561], ["Al", 0.4778, 0.175, 0.5803], ["O", 0.5068, 0.7824, 0.514], ["Ca", 0.3707, 0.7494, 0.6907], ["O", 0.2691, 0.0687, 0.6468], ["Ca", 0.7066, 0.3455, 0.8163], ["Al", 0.2717, 0.7278, 0.5873], ["O", 0.5369, 0.2869, 0.9429], ["Ca", 0.5744, 0.7605, 0.5874], ["Al", 0.7996, 0.5445, 0.8758], ["Ca", 0.1691, 0.4862, 0.7328], ["O", 0.7201, 0.1882, 0.8991], ["O", 0.8969, 0.0293, 0.8905], ["Ca", 0.0995, 0.9195, 0.5244], ["O", 0.4353, 0.5723, 0.9076], ["O", 0.2975, 0.7804, 0.9192], ["O", 0.5589, 0.7517, 0.6674], ["Ca", 0.4001, 0.3785, 0.8996], ["O", 0.8848, 0.1533, 0.5881], ["O", 0.3251, 0.155, 0.8328], ["O", 0.0325, 0.9899, 0.6391], ["O", 0.7183, 0.042, 0.9607], ["Al", 0.1829, 0.9405, 0.6421], ["Al", 0.7499, 0.0365, 0.91], ["O", 0.9275, 0.5679, 0.9055], ["Al", 0.3648, 0.9065, 0.9372], ["O", 0.4845, 0.8383, 0.9645], ["Al", 0.0244, 0.6899, 0.5584], ["Al", 0.2159, 0.5516, 0.8436], ["O", 0.8932, 0.8959, 0.984], ["O", 0.705, 0.4238, 0.8844]]}, "definitions": "The barrier for holes is the channel's valence edge less the insulator's, and that for electrons is the insulator's conduction edge less the channel's. By our own rule, the glass's valence edge passes over one filled level for every 20 anions, which in oxides usually puts it 0.2 to 0.7 eV under the highest, and with nitrogen can put it further. Its conduction edge passes over up to as many empty levels that are spread over fewer than ten atoms.", "run_times": ["r²SCAN and HSE06 on the channel's crystal in our DFT code (8 atoms): 44 s on 16 vCPUs (Intel Xeon).", "melt, quench and vibrations of the glass with PET-MAD, 6 runs (115 atoms): 2,714 to 8,484 s each on 4 vCPUs (AMD EPYC).", "r²SCAN relaxation of the glass in our DFT code, 6 runs (115 atoms): 103 to 380 s each on 16 vCPUs (AMD EPYC, Intel Xeon).", "levels of the glass in our DFT code, once with HSE06 and twice with dielectric-dependent PBE0, 6 runs (115 atoms): 197 to 491 s each on 16 vCPUs (AMD EPYC, Intel Xeon).", "melt and quench of the insulator on the channel with PET-MAD, 10 runs (249 atoms): 750 to 1,465 s each on 16 vCPUs (AMD EPYC, Intel Xeon).", "r²SCAN relaxation of the stack in our DFT code, 10 runs (249 atoms): 299 to 628 s each on 16 vCPUs (AMD EPYC, Intel Xeon)."]}